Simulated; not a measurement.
{"formula": "Ca2RuAuN", "space_group": "P4/mmm", "property": "optical response and colour of a metal", "method": {"name": "r²SCAN", "program": "dft", "known_error": "In our tests on 21 metals, its reflectance near 633 nm missed the measured one by 4 percentage points in the median, but by 19 to 28 in copper, TiN and AuAl₂, and in an earlier test by 38 in VN."}, "notes": ["The spectrum is that of independent particles, without local fields or spin–orbit coupling. The free electrons' damping isn't calculated, but taken as 0.1 eV. The transitions between bands are smeared by 0.1 eV, and their lifetimes, which would smooth peaks and dips, are left out.", "A reflectance is a flat surface's at normal incidence, and the colour is that of its mirror reflection in daylight. They and ε are means over polarisations. The film is free-standing and has that mean ε, and the sunlight is AM1.5G. The sphere is far smaller than the wavelength, and a value for a range is a mean over photon energy.", "r²SCAN puts the filled d bands of Au too high, so any transitions from them begin too low, in a true metal by some tenths of an eV.", "The lowest plasmon is taken as the first energy at which ε₁ rises through zero with an ε₂ under 2, or under 5 if that zero is sharp. The strongest peak of energy loss can lie far higher."], "structure": {"cell": {"a": 5.016, "c": 3.756}, "sites": [["Ca", "2e", 0, 0.5, 0.5], ["Ru", "1a", 0, 0, 0], ["Au", "1c", 0.5, 0.5, 0], ["N", "1b", 0, 0, 0.5]], "relaxed_in": "r²SCAN", "starting_structure": "a calculated one from the Alexandria database"}, "values": {"unscreened_plasma_energy_of_free_electrons_eV": 4.94, "least_unscreened_plasma_energy_over_polarisations_eV": 2.85, "polarisation_of_plasmon_and_onset": "along c", "lowest_plasmon_eV": 2.93, "interband_onset_eV": null, "width_of_clear_window_above_plasmon_eV": 0.0, "reflectance_percent": {"450 nm": 53, "550 nm": 59, "633 nm": 61, "650 nm": 62}, "permittivity_at_633_nm": {"ε1": -6.2, "ε2": 10}, "interband_ε2": {"0.5 eV": 65, "0.75 eV": 46, "1 eV": 31, "1.25 eV": 18, "1.5 eV": 12, "2 eV": 9.8, "3 eV": 5.0, "5 eV": 4.2}, "plasmonic_quality_−ε1/ε2_at_633_nm": 0.61, "colour_CIELAB": {"L*": 81, "a*": -1, "b*": 6, "C*": 6}, "sunlight_absorbed_by_an_opaque_piece_percent": 34, "daylight_through_a_10_nm_film_percent": 40, "width_of_hyperbolic_range_eV": 0.0, "absorption_of_a_small_sphere_in_water_um2_per_um3": {"400 to 700 nm": 34, "700 to 1350 nm": 5.4}, "mean_interband_ε2_from_800_to_2500_nm": 33}, "ground_state": {"method": "r²SCAN", "program": "dft", "energy_above_hull_meV_per_atom": 56, "magnetic_order": "none"}, "notes_on_the_results": {"notes": ["The free electrons' plasma energy is 4.94 eV (2.8 across c and 7.6 along c). The plasmon is given for light polarised along c, where the crystal conducts best. With the transitions between bands, the lowest plasmon lies at 2.93 eV, where that polarisation's ε₁ rises through zero and ε₂, with the free electrons' part, is 3.7. With such a loss a zero counts only if its width is under a fifth of its energy, and this one's width is 0.46 eV. By axis, the lowest plasmons are: none under 8 eV (a zero at 0.31 eV is too damped) across c and 2.93 eV along c.", "Up to 8 eV, the mean ε₂ of the transitions between bands has local peaks of 65 at 0.5 eV and 4.5 at 6.4 eV. For light polarised along c, the ε₂ of the transitions between bands is already over 1 at 0.3 eV, the lowest energy that is looked at, so no onset is given. It is over 1 at the plasmon, so no clear window, in which it would stay under 1, opens there.", "At 633 nm, by axis, ε is −3.7 + 12i across c and −11 + 5.5i along c. Depending on the polarisation, it reflects 53% across c and 79% along c, a contrast of 26 points.", "Between 0.5 and 5 eV, a small sphere of it in water absorbs with its most prominent peak at 3.45 eV, where its cross-section for each volume is 72 μm² per μm³ and ε is −1.9 + 3.6i for the polarisation that absorbs most. The sphere's plasmon needs ε₁ near −3.5 and a small ε₂.", "From 7.37 eV to 8 eV, the highest that is looked at, ε₁ is negative for one polarisation and positive for another, and that is the widest of several such stretches. But to count as hyperbolic it has to be larger in size than ε₂ in both, and no such range is 0.05 eV wide. Within that stretch it comes nearest at 7.64 eV, where ε is 0.49 + 3.0i across c and −0.91 + 2.9i along c."]}, "run_times": {"this_property": ["r²SCAN single point with independent-particle optics (5 atoms, 576 k-points, 288-point k-mesh for the optics, 77 bands, k·p interpolation between the k-points): 40 s on 4 vCPUs (AMD EPYC)."]}}